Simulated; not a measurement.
{"formula": "Rb2LiCeI6", "space_group": "Fm-3m", "property": "electric field gradients and quadrupole couplings", "method": {"name": "r²SCAN+U (U = 1 eV on Ce)", "program": "dft", "known_error": "In our tests on 74 crystals, none a known magnet or with a U, 83 quadrupole couplings lay typically 10% from the measured ones, but small ones can be far off, and in four salts with nearly degenerate d orbitals Fe's Mössbauer splittings were mostly 1.6 to 3 times too large."}, "notes": ["The gradients are for atoms at rest. Vzz is the tensor's principal value of largest size. A coupling is the size of eQVzz/h, for the isotope's tabulated quadrupole moment Q (Stone, IAEA, INDC(NDS)-0833, 2021).", "Spin–orbit coupling is left out, which can move the gradients at and beside Ce and I. In our tests it moved some heavy elements' by next to nothing, and Bi's in Bi₂Se₃ by over half.", "The gradients are those of the magnetic state, whose order, uneven filling of the orbitals or slight distortion can give a site a gradient or an asymmetry that the structure's symmetry forbids. Where it makes a site's atoms differ, the largest is given. An NQR line leaves out the hyperfine field of that order, which would split it.", "The remaining notes are on the crystal's structure and ground state.", "In our tests on UO₂, CeO₂ and CeF₃, the gap in r²SCAN+U was about 1 to 3 eV too narrow (against the measured gaps in Chen and Kaltsoyannis, J. Phys. Chem. C 126, 11426, 2022; Lukens et al., Chemical Science, 2023; and Itoh et al., Journal of Luminescence, 2009).", "r²SCAN+U can choose the wrong magnetic order, or give one to a crystal that really has none."], "caution": "The crystal's structure or ground state is in some doubt; see the notes after the results.", "values": {"sites": {"Rb": {"Vzz_1e21_V_per_m2": 0.0}, "Li": {"Vzz_1e21_V_per_m2": 0.0}, "Ce": {"Vzz_1e21_V_per_m2": 0.0}, "I": {"Vzz_1e21_V_per_m2": 11.4, "asymmetry": 0.0, "Vzz_axis": "along ⟨100⟩ (along its bonds to Ce and Li)", "isotope": "127I", "quadrupole_coupling_size_MHz": 190, "highest_NQR_line_MHz": 57.0}}}, "structure": {"cell": {"a": 12.137}, "sites": [["Rb", "8c", 0.25, 0.25, 0.25], ["Li", "4a", 0, 0, 0], ["Ce", "4b", 0.5, 0.5, 0.5], ["I", "24e", 0.2436, 0, 0]], "relaxed_in": "r²SCAN+U (U = 1 eV on Ce)", "starting_structure": "a calculated one from the Materials Project"}, "ground_state": {"method": "r²SCAN+U", "program": "dft", "energy_above_hull_meV_per_atom": 52, "magnetic_order": "ferromagnetic", "kind_of_order_is_decided_in_this_method": false}, "notes_on_the_results": {"notes": ["Among the atoms of I, Vzz lies along 3 different directions.", "By Löwdin's projections, I's p orbital along the axis of Vzz holds 1.76 electrons, and the two across it 1.89 each on average. These counts move charge from anions to cations, so they compare only between sites with like neighbours, and to about 0.03 electron. In our tests an imbalance of under 0.2 electron followed the gradient poorly.", "The remaining notes are on the crystal's structure and ground state.", "The competing phase LiI in space group P6_3mc has its ions in tetrahedra, and isn't the usual form, which is rock salt.", "The magnetic order is undecided, since the lowest states are too close to rank with confidence. The spins lie 8.6 Å or more apart and hardly couple, so they would be paramagnetic at all but the lowest temperatures.", "The electrons with a U may settle in several states, and this is the lowest that a search found in this cell."]}, "run_times": {"this_property": ["r²SCAN+U single point with electric field gradients (10 atoms, 108 k-points, spin-polarised): 76 s on 4 vCPUs (Intel Xeon).", "r²SCAN+U single point (10 atoms, 108 k-points, spin-polarised): 78 s on 4 vCPUs (Intel Xeon).", "Together these used 10 vCPU-minutes."]}}